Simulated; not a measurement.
{"formula": "CaRh6SiSb3", "space_group": "P-6m2", "property": "plasma frequency and Fermi velocity", "method": {"name": "r²SCAN", "program": "The DFT code and BoltzTraP2 26.3.1", "known_error": "In our tests on 28 metals, its plasma frequencies missed the measured ones by 13% in the median and were mostly too high, most of all in the magnets Fe and FeSn, at 1.7 and 2.6 times the measured."}, "notes": ["BoltzTraP2 interpolated the bands from 108 irreducible k-points. The sums over the Fermi surface are at 300 K, without spin–orbit coupling. The plasma frequency is Drude's, unscreened. All electrons are taken to have one mean free path λ, which isn't calculated. Correlations that make electrons heavier are left out."], "structure": {"cell": {"a": 7.466, "c": 3.887}, "sites": [["Ca", "1a", 0, 0, 0], ["Rh", "3j", 0.5256, 0.4744, 0], ["Rh", "3k", 0.21, 0.79, 0.5], ["Si", "1c", "1/3", "2/3", 0], ["Sb", "3k", 0.811, 0.189, 0.5]], "relaxed_in": "r²SCAN", "starting_structure": "a calculated one from the Open Quantum Materials Database"}, "values": {"plasma_frequency_eV": 3.03, "rms_fermi_velocity_1e5_m_per_s": 4.01, "resistivity_times_mean_free_path_1e-16_ohm_m2": 23.4, "lowest_plasma_frequency_eV": 2.78, "highest_plasma_frequency_eV": 3.15, "resistivity_times_mean_free_path_along_best_axis_1e-16_ohm_m2": 21.6, "resistivity_times_mean_free_path_along_worst_axis_1e-16_ohm_m2": 28.1}, "ground_state": {"method": "r²SCAN", "program": "dft", "energy_above_hull_meV_per_atom": 0, "magnetic_order": "none"}, "notes_on_the_results": {"notes": ["The plasma frequency is 3.15 eV in the ab plane and 2.78 along c, with a root mean square of 3.03. On their own k-mesh, these sums have 0.37 states per eV and atom at the Fermi level.", "The resistivity times λ is 21.6 × 10⁻¹⁶ Ω m² in the ab plane and 28.1 along c, with a harmonic mean of 23.4."]}, "run_times": {"this_property": ["r²SCAN single point with band energies (11 atoms, 270 k-points, bands at 56 k-points): 22 s on 4 vCPUs (AMD EPYC).", "r²SCAN single point with band energies, 2 runs (11 atoms, 270 k-points): 18 s (bands at 108 k-points) and 33 s (bands at 320 k-points) on 16 vCPUs (AMD EPYC).", "BoltzTraP2, band interpolation and Boltzmann transport, 2 runs (11 atoms, 5 bands): 3 s (56 irreducible k-points) and 3 s (108 irreducible k-points) on 4 vCPUs (Intel Xeon).", "Together these used 15 vCPU-minutes."]}}